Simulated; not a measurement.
{"formula": "Ca2RuRhSi2", "space_group": "P-4m2", "property": "orbital make-up of the electronic states", "method": {"name": "r²SCAN, with Löwdin's projections of the states", "program": "our DFT code", "known_error": "In our tests on 61 crystals, our DFT code and VASP agreed within 0.05 eV on a centre and 1 point on a share nine times in ten, but another choice of orbitals often changes a share by 10 to 60% of itself, and typically moves a centre by 0.1 eV, or by 0.3 for an early metal's d and 0.7 for a metal's p."}, "notes": ["Our DFT code projects the states on free atoms' orbitals, made orthogonal by Löwdin's method, and our own script averages over energy, so counts and shares are approximate.", "A shell's centre is the mean energy of the middle 80% of its filled states, over all its element's atoms, and its marks are the means around their 10% and 90% points. Its count includes its share of the bonds, so a formally empty shell has one too.", "Energies are from the Fermi level, and states are counted down to −12 eV, or −17 for Si 3p. A shell may have gaps between its marks, so its centre is a mean and needn't be a level. Weight in a distant band can pull a mark far out, and the centre too.", "Densities of states are of both spins, and are converged to about 5%, except beside narrow peaks and in dips. Those at the Fermi level are averaged over about 0.1 eV, so beside a steep edge they take in its tail.", "The rest of the states lies in shells that aren't named, such as most elements' outer s, or in no orbital, as between the atoms. Most metals' empty p shells aren't projected on, so their neighbours' counts and shares take in part of that weight.", "The empty d shell of Ca is projected on for the shares, and not for the counts.", "The d shell of Ca is wide enough to take in part of the neighbours' states, so its weight at the Fermi level can be too high."], "structure": {"cell": {"a": 4.185, "c": 6.767}, "sites": [["Ca", "2g", 0, 0.5, 0.3257], ["Ru", "1a", 0, 0, 0], ["Rh", "1b", 0.5, 0.5, 0], ["Si", "2g", 0, 0.5, 0.824]], "relaxed_in": "r²SCAN", "starting_structure": "a calculated one from the Open Quantum Materials Database"}, "values": {"filled_shells": {"Ru 4d": {"electrons_per_atom": 7.7, "centre_eV": -2.7, "lower_mark_eV": -5.2, "upper_mark_eV": -1.1}, "Rh 4d": {"electrons_per_atom": 8.5, "centre_eV": -3.31, "lower_mark_eV": -5.3, "upper_mark_eV": -1.5}, "Si 3p": {"electrons_per_atom": 3.2, "centre_eV": -3.28, "lower_mark_eV": -5.1, "upper_mark_eV": -0.9}}, "states_at_the_fermi_level_per_eV_per_atom": 0.47, "mean_states_per_eV_per_atom_in_ranges_from_the_fermi_level": {"−1.5 to 0 eV": 0.48, "−0.3 to 0 eV": 0.34, "0 to 0.3 eV": 0.48, "0 to 1.5 eV": 0.63}, "shares_at_the_fermi_level_percent": {"Ca 3d": 37, "Si 3p": 21, "Ru 4d": 16, "Rh 4d": 9, "the rest": 16}, "states_at_the_fermi_level_per_eV_per_atom_of_its_element": {"Ca 3d": 0.52, "Ru 4d": 0.45, "Rh 4d": 0.26, "Si 3p": 0.3}}, "ground_state": {"method": "r²SCAN", "program": "our DFT code", "energy_above_hull_meV_per_atom": 0, "magnetic_order": "none"}, "notes_on_the_results": {"notes": ["Within 1.5 eV of the Fermi level the density of states, per eV and atom and averaged over about 0.1 eV, is highest (0.93) at +1.15 eV. Within 1.5 eV of the Fermi level it is lowest (0.24) at −0.30 eV."]}, "run_times": {"this_property": ["Our DFT code, r²SCAN single point with density of states, 2 runs (6 atoms, 486 k-points, 2,560-point k-mesh for the density of states): 51 to 55 s each on 4 vCPUs (AMD EPYC).", "Of these, the runs added for the analysis of the shells (methods run: r²SCAN) used 3.7 vCPU-minutes.", "Of these, the runs added for the analysis of the Fermi level (methods run: r²SCAN) used 3.4 vCPU-minutes.", "A calculation may also rest on runs that weren't added for it."]}}